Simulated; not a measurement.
{"material": "amorphous SiO₂/largely crystalline HfO₂ with an oxide layer of Sn, at 3.6×10¹⁴ cations/cm²", "family": "thinner and thicker dipole layers between amorphous silica and largely crystalline hafnia", "design": {"dopant": "Sn", "codopant": null, "share": 50, "cations": 4}, "added_cations_1e14_per_cm2": {"Sn": 3.63}, "method": "Learned potentials made this structure. NEP89 quenched the two films, and PET-MAD relaxed them, and then, with every mass set to 25 u, melted the middle of the stack at 5000 K, held it at 3200 K for 4.5 ps, cooled it to 1400 K in 9 ps and then to 100 K, and relaxed it. r²SCAN at 500 eV (PAW, Γ point, dipole correction) then relaxed it for up to 12 steps, towards 0.12 eV/Å. Atoms tagged 0 stayed where the potentials put them, and those tagged 2 moved as one body. The undoped stacks' and crystalline oxides' values were calculated beforehand in the DFT code, with the same PAW files. A threshold shift is the vacuum step of a blank, which is the same stack with a layer of HfO₂, less this stack's. The blank's layer has as many cations as this one. What HSE06 adds to the blank is taken from a blank with eight. No cell was tested for whether bonds still join the silica to the hafnia.", "check_against_measurements": "At this dose the method failed its check. With La, Al and Y, mean shifts from the blank were 0.165 V off, where predicting no shift gives 0.166, though the three came out in the measured order. From the stack with no layer, which wasn't the check's zero, they were 0.05 V off. The measured values were interpolated or scaled from other doses, and the other elements and quantities are unchecked at this one. No measured shift was compared for Sn.", "limits": "There is no silicon channel, gate metal or fixed charge, and the layer was put at the interface by hand. The potentials have no explicit long-range electrostatics. PET-MAD's energies favour large dipoles more than r²SCAN's do, so it probably exaggerates differences between layers. The slab's free faces can set its gap. The melt's height is fixed by an assumed volume for each oxide, which the added thickness mostly repeats.", "note": "This is one small glass. Its step scatters from glass to glass by 0.6 to 1.2 V, depending on the layer, so only the mean of many is a prediction. A state's shares are as the DFT code divides it among the atoms, and another division would give other shares.", "zero_of_the_shifts": "The blank only adds HfO₂ to HfO₂, which should shift nothing, yet its vacuum step lies 0.21 ± 0.05 V from that of the stack with no layer, for an unknown cause. So the zero of these shifts is unsure by about that much, and those from the blank were mostly more negative than the measured ones. This layer's mean shift is negative from the blank and positive from the stack with no layer, so the calculation doesn't show which way it moves a threshold.", "threshold_shift_of_all_cells_V": {"mean": -0.082, "standard_error": 0.066, "cells": 118, "mean_from_the_stack_with_no_layer": 0.111}, "r2SCAN": {"vacuum_step_hafnia_less_silica_eV": -1.835, "slab_gap_eV": 3.528, "highest_filled_state_shares": {"O": 0.95, "Si": 0.0, "Hf": 0.04, "Sn": 0.02}, "lowest_empty_state_shares": {"O": 0.59, "Si": 0.01, "Hf": 0.11, "Sn": 0.29}, "threshold_shift_V": 0.716, "largest_force_left_eV_per_angstrom": 0.052, "dopants": {"Sn": {"effective_coordination_number": 5.08, "oxygen_bond_angstrom": 2.025, "share_of_its_oxygens_on_Si": 0.17, "share_of_its_oxygens_on_Hf": 0.78}}, "Si_O_Si_bridges": 45, "oxygens_on_one_Si": 6, "O_O_bonds": 0}, "HSE06_on_that_structure": {"vacuum_step_hafnia_less_silica_eV": -1.937, "slab_gap_eV": 4.587}, "structure_from_the_learned_potentials": {"cell_angstrom": [10.5, 10.5, 28.0], "elements": "O O O O Si O O Si O O O Si O O Si O O Si O O O O O O O O O O Si O Si O Si O O Si O Si O O O O Si O Si O O Si O O Si Si Si O O Si O O O O O Si Si O Si Si O Si Si Si O O O O O O O O O O O Hf Hf O Hf Hf O O O O O O O O O O O O O Hf O Hf O Hf O O O Hf O O O O Hf O O O O O Hf O Hf O Hf Hf Hf Hf Hf Hf Hf Hf O O O Hf Hf O O Hf O O O Hf O Hf O O O Sn Sn O O O Sn Sn O O", "tags": "101111010100111100110011010010011000100010010101010101110000000101001001112111112221212111222121222222121211122211112212112111112122122222221112111111111111", "positions_angstrom": [[1.192, 1.872, 10.063], [8.316, 8.392, 5.551], [4.924, 3.714, 11.772], [0.79, 0.3, 12.225], [1.19, 1.811, 11.69], [8.67, 4.381, 12.986], [6.318, 6.711, 5.373], [4.246, 2.244, 11.791], [1.421, 1.264, 5.627], [6.622, 0.301, 10.417], [6.534, 1.057, 6.052], [5.37, 5.598, 6.064], [4.28, 9.513, 10.275], [4.23, 5.152, 9.742], [8.89, 7.56, 10.937], [0.047, 2.793, 12.253], [9.181, 1.003, 5.693], [1.27, 0.757, 8.924], [8.524, 10.301, 12.496], [7.913, 2.249, 11.68], [0.269, 9.429, 5.827], [5.67, 9.144, 5.859], [7.961, 7.206, 12.198], [3.148, 7.479, 9.121], [2.613, 5.385, 7.668], [5.581, 6.354, 11.608], [7.86, 4.992, 8.229], [8.038, 2.604, 7.409], [4.474, 5.199, 11.342], [3.978, 0.631, 5.828], [2.709, 4.539, 6.283], [9.318, 6.31, 10.043], [2.854, 8.748, 10.13], [3.137, 3.019, 6.581], [5.168, 0.045, 8.125], [8.206, 8.943, 8.452], [1.637, 9.762, 9.617], [0.126, 0.5, 6.21], [1.202, 4.577, 5.691], [2.591, 0.856, 7.997], [2.656, 2.259, 12.177], [9.595, 8.329, 7.873], [6.825, 8.054, 6.134], [3.179, 5.524, 12.234], [2.78, 1.459, 6.496], [4.425, 1.602, 10.306], [8.992, 4.563, 5.889], [6.469, 7.038, 12.779], [10.44, 6.802, 5.899], [4.976, 1.473, 13.003], [10.389, 5.257, 6.372], [9.968, 10.025, 11.697], [3.793, 6.082, 8.508], [9.382, 0.385, 10.387], [9.298, 3.824, 10.231], [7.959, 0.71, 11.21], [3.939, 5.173, 5.396], [8.042, 10.459, 7.886], [7.034, 8.044, 7.763], [0.086, 0.824, 7.823], [4.993, 6.322, 7.465], [9.786, 8.22, 6.258], [7.77, 4.099, 6.879], [8.057, 8.609, 10.007], [9.235, 4.966, 9.098], [5.136, 0.253, 9.74], [6.305, 4.276, 6.221], [5.329, 0.082, 6.502], [9.092, 3.38, 11.802], [7.97, 1.132, 6.774], [10.423, 5.112, 8.006], [2.505, 8.31, 11.647], [6.471, 6.069, 14.074], [7.388, 5.331, 16.807], [5.727, 7.006, 22.573], [3.622, 7.597, 14.94], [4.539, 3.488, 18.983], [6.941, 0.059, 18.166], [4.448, 0.099, 18.901], [7.128, 7.042, 18.708], [8.49, 1.754, 20.811], [1.77, 8.751, 22.199], [4.356, 0.002, 21.1], [1.17, 10.476, 17.239], [9.604, 3.504, 21.1], [6.13, 5.163, 18.463], [5.768, 5.249, 20.617], [2.392, 5.223, 18.354], [1.102, 6.968, 16.958], [4.706, 5.306, 17.054], [8.169, 7.0, 22.625], [2.917, 0.002, 22.624], [3.241, 5.253, 20.812], [10.072, 3.459, 19.018], [0.476, 7.004, 22.571], [9.213, 6.236, 15.332], [5.727, 3.502, 22.575], [0.52, 8.75, 20.614], [2.918, 3.502, 22.627], [1.769, 5.252, 22.199], [8.169, 0.001, 22.624], [7.022, 8.751, 22.201], [2.471, 8.641, 18.164], [1.77, 1.75, 22.2], [9.814, 6.948, 18.795], [0.518, 5.253, 20.613], [9.895, 10.471, 19.011], [0.487, 8.814, 18.298], [4.551, 7.042, 18.953], [3.24, 1.753, 20.811], [8.492, 8.751, 20.81], [8.489, 5.253, 20.809], [8.417, 7.049, 17.044], [6.96, 8.374, 16.476], [4.759, 2.185, 16.764], [9.475, 8.856, 16.857], [8.168, 3.504, 22.627], [5.768, 1.744, 20.617], [3.234, 6.864, 17.18], [0.517, 1.743, 20.615], [7.762, 4.794, 14.75], [4.537, 8.653, 16.996], [7.02, 1.75, 22.201], [5.879, 8.615, 18.515], [5.523, 1.634, 14.874], [0.435, 5.208, 18.467], [3.176, 10.481, 17.296], [0.191, 1.68, 18.169], [4.355, 3.503, 21.104], [5.884, 1.897, 18.552], [2.918, 7.002, 22.625], [5.768, 8.75, 20.617], [6.744, 0.097, 15.194], [9.606, 0.003, 21.098], [7.021, 5.252, 22.202], [3.24, 8.752, 20.81], [0.477, 3.504, 22.569], [4.356, 7.004, 21.1], [5.728, 0.003, 22.573], [0.477, 0.002, 22.571], [7.08, 3.384, 18.588], [8.191, 10.387, 16.631], [2.199, 2.131, 17.645], [9.606, 7.003, 21.098], [10.159, 8.437, 11.484], [2.621, 4.999, 15.716], [6.795, 3.084, 14.969], [3.34, 3.745, 17.25], [5.302, 8.89, 15.121], [0.052, 4.355, 16.7], [9.289, 1.474, 16.787], [5.81, 8.449, 13.268], [2.73, 7.155, 13.186], [0.712, 5.684, 15.384], [4.055, 0.046, 15.42], [0.938, 6.711, 13.761]]}, "structure_after_r2SCAN": {"cell_angstrom": [10.5, 10.5, 28.0], "elements": "O O O O Si O O Si O O O Si O O Si O O Si O O O O O O O O O O Si O Si O Si O O Si O Si O O O O Si O Si O O Si O O Si Si Si O O Si O O O O O Si Si O Si Si O Si Si Si O O O O O O O O O O O Hf Hf O Hf Hf O O O O O O O O O O O O O Hf O Hf O Hf O O O Hf O O O O Hf O O O O O Hf O Hf O Hf Hf Hf Hf Hf Hf Hf Hf O O O Hf Hf O O Hf O O O Hf O Hf O O O Sn Sn O O O Sn Sn O O", "tags": "101111010100111100110011010010011000100010010101010101110000000101001001112111112221212111222121222222121211122211112212112111112122122222221112111111111111", "positions_angstrom": [[1.155, 1.861, 10.064], [8.316, 8.392, 5.551], [4.928, 3.616, 11.717], [0.743, 0.293, 12.223], [1.147, 1.798, 11.685], [8.603, 4.35, 12.892], [6.318, 6.711, 5.373], [4.18, 2.184, 11.666], [1.421, 1.264, 5.627], [6.567, 0.286, 10.411], [6.534, 1.057, 6.052], [5.37, 5.598, 6.064], [4.237, 9.508, 10.282], [4.234, 5.023, 9.629], [8.856, 7.541, 10.948], [0.008, 2.782, 12.253], [9.181, 1.003, 5.693], [1.27, 0.757, 8.924], [8.473, 10.3, 12.487], [7.88, 2.229, 11.61], [0.269, 9.429, 5.827], [5.67, 9.144, 5.859], [7.911, 7.198, 12.205], [3.155, 7.45, 9.156], [2.613, 5.385, 7.668], [5.66, 6.203, 11.387], [7.86, 4.992, 8.229], [8.038, 2.604, 7.409], [4.508, 5.086, 11.209], [3.978, 0.631, 5.828], [2.709, 4.539, 6.283], [9.305, 6.287, 10.071], [2.818, 8.741, 10.116], [3.137, 3.019, 6.581], [5.168, 0.045, 8.125], [8.206, 8.943, 8.452], [1.612, 9.756, 9.6], [0.126, 0.5, 6.21], [1.202, 4.577, 5.691], [2.591, 0.856, 7.997], [2.618, 2.26, 12.149], [9.595, 8.329, 7.873], [6.825, 8.054, 6.134], [3.189, 5.435, 12.046], [2.78, 1.459, 6.496], [4.329, 1.6, 10.166], [8.992, 4.563, 5.889], [6.386, 6.923, 12.635], [10.44, 6.802, 5.899], [4.905, 1.253, 12.749], [10.389, 5.257, 6.372], [9.919, 10.014, 11.698], [3.793, 6.082, 8.508], [9.344, 0.357, 10.376], [9.311, 3.786, 10.183], [7.913, 0.684, 11.182], [3.939, 5.173, 5.396], [8.042, 10.459, 7.886], [7.034, 8.044, 7.763], [0.086, 0.824, 7.823], [4.993, 6.322, 7.465], [9.786, 8.22, 6.258], [7.77, 4.099, 6.879], [8.041, 8.589, 10.005], [9.235, 4.966, 9.098], [5.092, 0.237, 9.718], [6.305, 4.276, 6.221], [5.329, 0.082, 6.502], [9.064, 3.344, 11.734], [7.97, 1.132, 6.774], [10.423, 5.112, 8.006], [2.425, 8.309, 11.622], [6.286, 5.93, 13.91], [7.149, 5.11, 16.578], [5.397, 6.799, 22.236], [3.371, 7.391, 14.727], [4.223, 3.287, 18.654], [6.643, -0.14, 17.902], [4.119, -0.094, 18.579], [6.824, 6.845, 18.438], [8.16, 1.547, 20.474], [1.44, 8.544, 21.862], [4.026, -0.205, 20.763], [0.866, 10.275, 16.93], [9.274, 3.297, 20.763], [5.828, 4.958, 18.167], [5.438, 5.042, 20.28], [2.096, 4.99, 18.027], [0.83, 6.73, 16.632], [4.432, 5.103, 16.733], [7.839, 6.793, 22.288], [2.587, -0.205, 22.287], [2.911, 5.046, 20.475], [9.768, 3.255, 18.686], [0.146, 6.797, 22.234], [8.975, 6.048, 15.128], [5.397, 3.295, 22.238], [0.189, 8.543, 20.277], [2.588, 3.295, 22.29], [1.439, 5.045, 21.862], [7.838, -0.206, 22.286], [6.692, 8.544, 21.864], [2.17, 8.44, 17.819], [1.44, 1.543, 21.862], [9.52, 6.738, 18.471], [0.188, 5.046, 20.276], [9.54, 10.275, 18.64], [0.199, 8.61, 17.971], [4.239, 6.84, 18.62], [2.91, 1.546, 20.474], [8.162, 8.544, 20.473], [8.159, 5.046, 20.472], [8.118, 6.868, 16.784], [6.663, 8.177, 16.217], [4.472, 1.98, 16.46], [9.21, 8.632, 16.526], [7.838, 3.296, 22.29], [5.438, 1.537, 20.28], [2.955, 6.659, 16.842], [0.187, 1.536, 20.278], [7.525, 4.595, 14.577], [4.248, 8.496, 16.709], [6.69, 1.543, 21.864], [5.583, 8.42, 18.213], [5.32, 1.426, 14.633], [0.146, 4.989, 18.128], [2.876, 10.287, 16.962], [-0.096, 1.496, 17.821], [4.025, 3.296, 20.766], [5.583, 1.682, 18.242], [2.588, 6.794, 22.288], [5.438, 8.543, 20.28], [6.518, -0.098, 14.976], [9.276, -0.204, 20.761], [6.69, 5.045, 21.864], [2.91, 8.545, 20.473], [0.147, 3.297, 22.232], [4.026, 6.797, 20.763], [5.398, -0.204, 22.236], [0.146, -0.205, 22.234], [6.766, 3.173, 18.308], [7.962, 10.188, 16.407], [1.925, 1.914, 17.305], [9.276, 6.796, 20.761], [10.115, 8.426, 11.511], [2.354, 4.785, 15.392], [6.583, 2.876, 14.726], [3.054, 3.542, 16.914], [5.048, 8.725, 14.868], [-0.197, 4.065, 16.367], [9.006, 1.302, 16.443], [5.594, 8.284, 13.054], [2.499, 6.958, 12.985], [0.425, 5.42, 15.065], [3.792, -0.151, 15.093], [0.705, 6.405, 13.421]]}, "run_times": ["melt and quench of 2 cells with the learned potential PET-MAD, 64 runs (156 atoms): 2,024 to 5,084 s each on 4 vCPUs (AMD EPYC, Intel Xeon).", "r²SCAN relaxation, 128 runs (156 atoms): 91 to 918 s each on 16 vCPUs (AMD EPYC, Intel Xeon).", "HSE06 single point, 4 runs (156 atoms): 401 to 711 s each on 16 vCPUs (AMD EPYC, Intel Xeon)."]}